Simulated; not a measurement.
{"formula": "La4Ga", "space_group": "P-42_1c", "property": "orbital make-up of the electronic states", "method": {"name": "r²SCAN, with Löwdin's projections of the states", "program": "our DFT code", "known_error": "In our tests on 61 crystals, our DFT code and VASP agreed within 0.05 eV on a centre and 1 point on a share nine times in ten, but another choice of orbitals often changes a share by 10 to 60% of itself, and typically moves a centre by 0.1 eV, or by 0.3 for an early metal's d and 0.7 for a metal's p."}, "notes": ["Our DFT code projects the states on free atoms' orbitals, made orthogonal by Löwdin's method, and our own script averages over energy, so counts and shares are approximate.", "A shell's centre is the mean energy of the middle 80% of its filled states, over all its element's atoms, and its marks are the means around their 10% and 90% points. Its count includes its share of the bonds, so a formally empty shell has one too.", "Energies are from the Fermi level, and states are counted down to −12 eV, or −17 for La 5d, Ga 4s and Ga 4p. A shell may have gaps between its marks, so its centre is a mean and needn't be a level. Weight in a distant band can pull a mark far out, and the centre too.", "Densities of states are of both spins, and are converged to about 5%, except beside narrow peaks and in dips. Those at the Fermi level are averaged over about 0.1 eV, so beside a steep edge they take in its tail.", "The rest of the states lies in shells that aren't named, such as most elements' outer s, or in no orbital, as between the atoms. Most metals' empty p shells aren't projected on, so their neighbours' counts and shares take in part of that weight.", "The d shell of La is wide enough to take in part of the neighbours' states, so its weight in the filled states and at the Fermi level can be too high.", "The f shell of La is empty in the free atom, so its count is mixed in from other states, and its weight in the filled states and at the Fermi level depends much on the projection."], "caution": "The crystal's structure or ground state is in some doubt; see the notes after the results.", "values": {"filled_shells": {"La 5d": {"electrons_per_atom": 2.2, "centre_eV": -1.02, "lower_mark_eV": -2.8, "upper_mark_eV": -0.2}, "La 4f": {"electrons_per_atom": 0.1, "centre_eV": -0.67, "lower_mark_eV": -1.9, "upper_mark_eV": -0.1}, "Ga 4s": {"electrons_per_atom": 1.2, "centre_eV": -5.77, "lower_mark_eV": -6.1, "upper_mark_eV": -4.9}, "Ga 4p": {"electrons_per_atom": 2.1, "centre_eV": -1.24, "lower_mark_eV": -2.1, "upper_mark_eV": -0.3}}, "states_at_the_fermi_level_per_eV_per_atom": 1.07, "mean_states_per_eV_per_atom_in_ranges_from_the_fermi_level": {"−1.5 to 0 eV": 1.22, "−0.3 to 0 eV": 1.0, "0 to 0.3 eV": 1.09, "0 to 1.5 eV": 1.46}, "shares_at_the_fermi_level_percent": {"La 5d": 74, "Ga 4p": 9, "La 4f": 8, "the rest": 9}, "states_at_the_fermi_level_per_eV_per_atom_of_its_element": {"La 5d": 0.98, "La 4f": 0.1, "Ga 4s": 0.019, "Ga 4p": 0.48}}, "structure": {"cell": {"a": 6.728, "c": 7.424}, "sites": [["La", "8e", 0.1276, 0.2689, 0.3468], ["Ga", "2a", 0, 0, 0]], "relaxed_in": "r²SCAN", "starting_structure": "a calculated one from the Alexandria database"}, "ground_state": {"method": "r²SCAN", "program": "our DFT code", "energy_above_hull_meV_per_atom": 59, "magnetic_order": "antiferromagnetic"}, "notes_on_the_results": {"notes": ["Within 1.5 eV of the Fermi level the density of states, per eV and atom and averaged over about 0.1 eV, is highest (2.39) at the upper end of that range. Within 1.5 eV of the Fermi level it is lowest (0.89) at −1.45 eV.", "The remaining notes are on the crystal's structure and ground state.", "Only some starts reach its moments, and DFT often gives such a metal moments that the real one lacks, so this one's may not be real."]}, "run_times": {"this_property": ["Our DFT code, r²SCAN single point with density of states, 2 runs (10 atoms, 180 k-points, 900-point k-mesh for the density of states, spin-polarised): 2.5 to 2.6 min each on 16 vCPUs (AMD EPYC)."]}}